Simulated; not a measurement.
{"formula": "CsSn2VF8", "space_group": "P-1", "property": "magnetic ground state among collinear orders", "method": {"name": "r²SCAN+U (U = 1 eV on V)", "program": "dft", "known_error": "On oxides and halides with a U in our tests, it told rightly whether a magnet has a net moment or is an antiferromagnet in 158 of 184, missed measured ordered moments by 0.3 μB on average, and gave an order to 10 of 11 that really have none. Its competing phases and elements may have used any of our builds. Put on one zero, their energies agreed within 0.13 meV per atom in nine of ten, but about one magnetic run in fifty ended in another state."}, "notes": ["The moments are spins alone, and a site's is that within a sphere whose radius is about 0.4 of its atom's shortest bond.", "The values with spin–orbit coupling rest on a further run, with no atom moved and the spins started along c. All the others leave it out.", "In our tests on five chlorides and bromides, the gap in r²SCAN with a U was up to 1.5 eV too narrow. We have tested no fluoride, whose gap may be several eV too narrow."], "caution": "Some of these results are doubtful; see the notes after them.", "structure": {"cell": {"a": 4.892, "b": 5.301, "c": 8.424, "alpha": 82.49, "beta": 87.37, "gamma": 88.03}, "sites": [["Cs", "1a", 0, 0, 0], ["Sn", "2i", 0.5155, 0.5119, 0.2755], ["V", "1b", 0, 0, 0.5], ["F", "2i", 0.1928, 0.8148, 0.3461], ["F", "2i", 0.248, 0.2987, 0.4384], ["F", "2i", 0.2469, 0.8745, 0.6668], ["F", "2i", 0.2641, 0.4253, 0.1068]], "relaxed_in": "r²SCAN+U (U = 1 eV on V)", "starting_structure": "a calculated one from the Alexandria database"}, "values": {"magnetic_order": "ferromagnetic", "kind_of_order_is_decided_in_this_method": false, "net_moment_μB_per_formula_unit": 2.0, "magnetisation_T": 0.11, "site_moments_μB": {"V": 1.54}, "with_spin_orbit": {"sizes_of_spin_moments_μB": {"V": 1.54}, "net_spin_moment_μB_per_formula_unit": 2.0}, "without_it_on_the_same_k_points": {"sizes_of_spin_moments_μB": {"V": 1.54}, "net_spin_moment_μB_per_formula_unit": 2.0}, "list_of_orders": [{"order": "spins opposed in none of the V–V pairs at 4.89 Å, none at 5.30 Å and all at 8.42 Å", "energy_meV_per_magnetic_atom": 0.0}, {"order": "parallel spins", "energy_meV_per_magnetic_atom": 0}, {"order": "spins opposed in all of the V–V pairs at 4.89 Å, none at 5.30 Å and none at 8.42 Å", "energy_meV_per_magnetic_atom": 0.2}, {"order": "spins opposed in all of the V–V pairs at 4.89 Å, none at 5.30 Å and all at 8.42 Å", "energy_meV_per_magnetic_atom": 0.2}]}, "ground_state": {"method": "r²SCAN+U", "program": "dft", "energy_above_hull_meV_per_atom": 55}, "notes_on_the_results": {"notes": ["By their coarse meshes of k-points, the list's energies can be several meV off.", "The lowest orders that were compared lie within 1 meV per magnetic atom of each other, so in this method the crystal would order only below about 10 K, if at all, unless other pairs of spins couple more strongly.", "Started from a learned potential's guess instead, DFT relaxes the crystal into another form, with space group P-1 and 18.67 Å³ per atom, which is 6 meV per atom lower, and which the energy above the hull doesn't count. That form is ferromagnetic, with moments of up to 1.54 μB within atomic spheres.", "The magnetic order is undecided, since the lowest states are too close to rank with confidence. One of them has opposed spins and no net moment, and the values are for another.", "This is the lowest state found from nine collinear starts. The list's distances and energies, per V, are from rougher runs with fewer k-points, on the structure relaxed from parallel spins. With the full k-points, and relaxed only where that promised a gain, the best other state lies within 0.1 meV per V of it. In the rougher runs, an opposed order at +0.3 meV per V has a gap in r²SCAN+U that is 0.08 eV wider than parallel spins'. The list leaves out further states, from +0.2 up.", "The electrons with a U may settle in several states, and this is the lowest that a search found in this cell."]}}